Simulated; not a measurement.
{"formula": "Pb3(B3O7)(NO3)", "space_group": "Pnma", "property": "relaxed structure and ground state", "method": {"name": "LAK", "program": "VASP 6.6.1", "in_general": "The crystal is relaxed with density functional theory in VASP, a plane-wave PAW code, using LAK, a meta-GGA functional, with spin. DFT starts from a learned potential's guess (PET-MAD or PET-OMat) where that lies near the starting structure, and from the starting structure too where the guess goes far. A few collinear magnetic orders are tried wherever a moment survives, and the relaxation keeps the starting symmetry unless such an order lowers it. All this is at 0 K, for perfectly ordered crystals, without zero-point energy, spin–orbit coupling, a Hubbard U or long-range dispersion forces. VASP gives the energies, forces and stresses, and our own optimiser moves the atoms and the cell, with the stress corrected for the finite cutoff.", "caveats": ["Spin–orbit coupling, which is left out, may narrow this gap. In our tests on 186 insulators with lead, pooled over methods from PBE and r²SCAN to hybrids and G₀W₀, it took 0.3 eV off the gap in the median, and up to 1.4."]}, "structure": {"cell": {"a": 10.434, "b": 8.027, "c": 11.338}, "sites": [["Pb", "4c", 0.2182, 0.25, 0.039], ["Pb", "8d", 0.0825, 0.518, 0.7644], ["B", "4c", 0.1579, 0.25, 0.305], ["B", "8d", 0.1268, 0.0984, 0.4957], ["N", "4c", 0.3865, 0.25, 0.5877], ["O", "4c", 0.0496, 0.25, 0.2217], ["O", "4c", 0.1077, 0.25, 0.5536], ["O", "4c", 0.2781, 0.25, 0.237], ["O", "4c", 0.3646, 0.25, 0.6962], ["O", "8d", 0.0998, 0.6143, 0.0332], ["O", "8d", 0.125, 0.5434, 0.561], ["O", "8d", 0.1534, 0.096, 0.3775]], "relaxed_in": "LAK", "starting_structure": "a measured one from the Crystallography Open Database", "before_relaxation": {"space_group": "Pnma", "cell": {"a": 10.348, "b": 7.891, "c": 11.212}, "sites": [["Pb", "4c", 0.2237, 0.25, 0.0362], ["Pb", "8d", 0.0867, 0.5191, 0.7647], ["B", "4c", 0.1539, 0.25, 0.3043], ["B", "8d", 0.1232, 0.0974, 0.4963], ["N", "4c", 0.3838, 0.25, 0.5942], ["O", "4c", 0.0437, 0.25, 0.2223], ["O", "4c", 0.1002, 0.25, 0.5538], ["O", "4c", 0.2734, 0.25, 0.2332], ["O", "4c", 0.3616, 0.25, 0.7012], ["O", "8d", 0.1024, 0.6151, 0.0377], ["O", "8d", 0.1209, 0.5484, 0.561], ["O", "8d", 0.1527, 0.0952, 0.3767]]}}, "values": {"volume_Å3_per_atom": 13.97, "density_g_per_cm3": 5.79, "formation_energy_eV_per_atom": -1.774, "band_gap_eV": 3.52, "least_direct_gap_eV": 3.54, "magnetic_order": "none"}, "measured": ["Measured at an unlisted temperature: a = 10.348 Å, b = 7.891 Å and c = 11.212 Å (Song et al., Inorganic Chemistry, 2013; COD 4335616). The relaxed volume is 3.7% larger. In the measured cell, the relaxed fractional coordinates put every atom within 0.08 Å of its measured place."], "notes_on_the_results": {"notes": ["Relaxed Pb₃(B₃O₇)(NO₃): space group Pnma, 68 atoms in the primitive cell, 13.97 Å³ per atom, 5.79 g/cm³", "Neighbours: Pb1 has 4 O (1 at 2.33, 2 at 2.34 and 1 at 2.72 Å) [PbO₄, all to one side, with angles of 56, 73, 90 and 112°; 2 more O at 3.17 Å]. Pb2 has 4 O (3 at 2.32 to 2.38 and 1 at 3.01 Å) [distorted PbO₃ trigonal pyramid; 4 more O at 3.10 to 3.16 Å]. B1 has 4 O (2 at 1.47 and 2 at 1.49 Å). B2 has 3 O (1 at 1.36, 1 at 1.37 and 1 at 1.40 Å). N has 3 O (1 at 1.25 and 2 at 1.26 Å). O1 has 1 B at 1.47 Å and 3 Pb (2 at 2.32 and 1 at 2.72 Å). O2 has 2 B at 1.40 Å (121° apart). O3 has 1 B at 1.47 Å and 3 Pb (1 at 2.33 and 2 at 2.38 Å). O4 and O5 have 1 N at 1.25 to 1.26 Å. O6 has 1 B at 1.36 Å and 2 Pb at 2.34 and 2.36 Å. O7 has 2 B at 1.37 and 1.49 Å (122° apart) and 1 Pb at 3.01 Å. The shortest Pb–B distance is 3.08 Å and Pb–Pb 3.72 Å.", "Formation energy: −1.774 eV per atom, from fcc Pb (space group Fm-3m), α-rhombohedral B (space group R-3m), N₂ molecules and O₂ molecules.", "Magnetism: no moments survive from a start with parallel spins.", "Band gap (LAK): 3.52 eV, indirect, from Γ to a point near k = (0, 0, 0.33). At their nearest, the two edges' k-points lie 0.18 Å⁻¹ apart. The least direct gap is 3.54 eV, at Γ. Spin–orbit coupling, which is left out, may narrow this gap. In our tests on 186 insulators with lead, pooled over methods from PBE and r²SCAN to hybrids and G₀W₀, it took 0.3 eV off the gap in the median, and up to 1.4. Here k is in the reciprocal axes of the conventional cell."]}, "run_times": {"this_calculation": ["The learned potential PET-MAD, first guess at the structure, which DFT may not use (68 atoms): 22 s on 4 vCPUs (Intel Xeon).", "VASP, LAK single point (68 atoms, 8 k-points, spin-polarised, light settings): 32 min on 16 vCPUs (AMD EPYC).", "The learned potential PET-OMat, finite-difference Hessian to precondition DFT's relaxation, 2 runs (68 atoms): 22 to 24 s each on 4 vCPUs (Intel Xeon).", "VASP, LAK relaxation (68 atoms, 8 k-points, 10 steps): 2.2 h on 16 vCPUs (AMD EPYC).", "VASP, LAK relaxation (68 atoms, 24 k-points, 4 steps): 46 min on 32 vCPUs (AMD EPYC).", "VASP, LAK single point with band energies (68 atoms, 12 k-points, bands at 63 k-points): 3.0 h on 16 vCPUs (Intel Xeon).", "Together these used 115 vCPU-hours."]}}